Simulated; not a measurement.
{"formula": "Ir5BeGa4", "space_group": "P4/mmm", "property": "optical response and colour of a metal", "method": {"name": "r²SCAN", "program": "dft", "known_error": "In our tests on 21 metals, its reflectance near 633 nm missed the measured one by 4 percentage points in the median, but by 19 to 28 in copper, TiN and AuAl₂, and in an earlier test by 38 in VN."}, "notes": ["The spectrum is that of independent particles, without local fields or spin–orbit coupling. The free electrons' damping isn't calculated, but taken as 0.1 eV. The transitions between bands are smeared by 0.1 eV, and their lifetimes, which would smooth peaks and dips, are left out.", "A reflectance is a flat surface's at normal incidence, and the colour is that of its mirror reflection in daylight. They and ε are means over polarisations. The film is free-standing and has that mean ε, and the sunlight is AM1.5G. The sphere is far smaller than the wavelength, and a value for a range is a mean over photon energy.", "The lowest plasmon is taken as the first energy at which ε₁ rises through zero with an ε₂ under 2, or under 5 if that zero is sharp. The strongest peak of energy loss can lie far higher. Over 8 eV ε₁ often grazes zero, so the plasmon can be many eV wide, and another zero could have counted. Its energy hasn't been tested against measurement."], "structure": {"cell": {"a": 2.979, "c": 14.926}, "sites": [["Ir", "1a", 0, 0, 0], ["Ir", "2g", 0, 0, 0.2047], ["Ir", "2g", 0, 0, 0.4087], ["Be", "1d", 0.5, 0.5, 0.5], ["Ga", "2h", 0.5, 0.5, 0.1034], ["Ga", "2h", 0.5, 0.5, 0.311]], "relaxed_in": "r²SCAN", "starting_structure": "a calculated one from the Alexandria database"}, "values": {"unscreened_plasma_energy_of_free_electrons_eV": 5.18, "least_unscreened_plasma_energy_over_polarisations_eV": 4.67, "polarisation_of_plasmon_and_onset": "across c", "lowest_plasmon_eV": 21.97, "interband_onset_eV": null, "reflectance_percent": {"450 nm": 45, "550 nm": 46, "633 nm": 48, "650 nm": 49}, "permittivity_at_633_nm": {"ε1": 2.1, "ε2": 16}, "interband_ε2": {"0.5 eV": 35, "0.75 eV": 17, "1 eV": 16, "1.25 eV": 21, "1.5 eV": 20, "2 eV": 16, "3 eV": 14, "5 eV": 8.2}, "colour_CIELAB": {"L*": 74, "a*": 2, "b*": 1, "C*": 2}, "sunlight_absorbed_by_an_opaque_piece_percent": 46, "daylight_through_a_10_nm_film_percent": 29, "width_of_hyperbolic_range_eV": 0.0, "absorption_of_a_small_sphere_in_water_um2_per_um3": {"400 to 700 nm": 15, "700 to 1350 nm": 6.9}, "mean_interband_ε2_from_800_to_2500_nm": 20}, "ground_state": {"method": "r²SCAN", "program": "dft", "energy_above_hull_meV_per_atom": 2, "magnetic_order": "none"}, "notes_on_the_results": {"notes": ["The free electrons' plasma energy is 5.18 eV (5.4 across c and 4.7 along c). The plasmon is given for light polarised across c, where the crystal conducts best. That polarisation's ε₁ first rises through zero at 1.33 eV, but with an ε₂ of 20 that is too damped to count as a plasmon. The lowest zero that is sharp, or has little loss, is the plasmon at 21.97 eV.", "Up to 8 eV, the mean ε₂ of the transitions between bands has a local peak of 21 at 1.3 eV. For light polarised across c, the ε₂ of the transitions between bands is already over 1 at 0.3 eV, the lowest energy that is looked at, so no onset is given. A clear window, in which it stays under 1 just above the plasmon, is looked for only where the plasmon lies under 5 eV.", "At 633 nm, depending on the polarisation, it reflects 48% across c and 50% along c, a contrast of 2 points.", "The absorption of a small sphere of it in water has no strong, clear peak between 0.5 and 5 eV, but rises to 56 μm² per μm³ by 5 eV. The sphere's plasmon needs ε₁ near −3.5 and a small ε₂.", "From 1.34 eV to 1.67 eV, ε₁ is negative for one polarisation and positive for another, and that is the widest of several such stretches. But to count as hyperbolic it has to be larger in size than ε₂ in both, and no such range is 0.05 eV wide. Within that stretch it comes nearest at 1.58 eV, where ε is 1.2 + 19i across c and −1.3 + 21i along c."]}, "run_times": {"this_property": ["r²SCAN single point with independent-particle optics (10 atoms, 400 k-points, 137 bands, k·p interpolation between the k-points): 2.2 min on 4 vCPUs (Intel Xeon)."]}}